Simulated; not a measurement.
{"formula": "Mn2CrO4", "space_group": "C2/c", "property": "electric field gradients and quadrupole couplings", "method": {"name": "r²SCAN+U (U = 1.7 eV on Mn and 1 eV on Cr)", "program": "dft", "known_error": "In our tests on 74 crystals, none a known magnet or with a U, 83 quadrupole couplings lay typically 10% from the measured ones, but small ones can be far off, and in four salts with nearly degenerate d orbitals Fe's Mössbauer splittings were mostly 1.6 to 3 times too large."}, "notes": ["The gradients are for atoms at rest. Vzz is the tensor's principal value of largest size. A coupling is the size of eQVzz/h, for the isotope's tabulated quadrupole moment Q (Stone, IAEA, INDC(NDS)-0833, 2021). A site's number counts its element's sites in the structure's order.", "The remaining notes are on the crystal's structure and ground state.", "In our tests on oxides, the gap in r²SCAN with a U missed measured ones by 0.5 eV on average, and was about as often too wide as too narrow.", "r²SCAN+U can choose the wrong magnetic order, or give one to a crystal that really has none."], "caution": "Some of these results are doubtful; see the notes after them.", "values": {"sites": {"Mn1": {"Vzz_1e21_V_per_m2": -2.51, "asymmetry": 0.91, "Vzz_axis": "at 73° to its shortest bond (to O)", "isotope": "55Mn", "quadrupole_coupling_size_MHz": 20.0, "highest_NQR_line_MHz": 5.37}, "Mn2": {"Vzz_1e21_V_per_m2": 0.88, "asymmetry": 0.8, "Vzz_axis": "at 64° to its shortest bond (to O)", "isotope": "55Mn", "quadrupole_coupling_size_MHz": 7.02, "highest_NQR_line_MHz": 1.92}, "Cr": {"Vzz_1e21_V_per_m2": -1.76, "asymmetry": 0.33, "isotope": "53Cr", "quadrupole_coupling_size_MHz": 6.4, "highest_NQR_line_MHz": 3.26}, "O1": {"Vzz_1e21_V_per_m2": -2.94, "asymmetry": 0.86, "isotope": "17O", "quadrupole_coupling_size_MHz": 1.82, "highest_NQR_line_MHz": 0.492}, "O2": {"Vzz_1e21_V_per_m2": -0.99, "asymmetry": 0.45, "isotope": "17O", "quadrupole_coupling_size_MHz": 0.615, "highest_NQR_line_MHz": 0.178}}}, "structure": {"cell": {"a": 8.242, "b": 8.425, "c": 5.975, "beta": 132.25}, "sites": [["Mn", "4c", 0.25, 0.25, 0], ["Mn", "4e", 0, 0.3809, 0.25], ["Cr", "4a", 0, 0, 0], ["O", "8f", 0.0181, 0.2354, -0.001], ["O", "8f", 0.2201, 0.0154, 0.954]], "relaxed_in": "r²SCAN+U (U = 1.7 eV on Mn and 1 eV on Cr)", "starting_structure": "a calculated one from the Materials Project"}, "ground_state": {"method": "r²SCAN+U", "program": "dft", "energy_above_hull_meV_per_atom": 7, "magnetic_order": "antiferromagnetic"}, "notes_on_the_results": {"notes": ["By Löwdin's projections, Mn1's d orbitals hold 5.06 electrons, and dxy + dx²−y² − (dxz + dyz)/2 − dz² is −0.29, with z along the axis of Vzz; Mn2's d orbitals hold 5.23 electrons, and dxy + dx²−y² − (dxz + dyz)/2 − dz² is 0.00, with z along the axis of Vzz. These counts move charge from anions to cations, so they compare only between sites with like neighbours, and to about 0.03 electron. A positive imbalance makes Vzz more positive, but uneven p orbitals, which aren't counted, often outweigh it.", "The gradients are those of the magnetic state, whose order, uneven filling of the orbitals or slight distortion can give a site a gradient or an asymmetry that the structure's symmetry forbids. Where it makes a site's atoms differ, the largest is given. Vzz runs from −2.94 to −2.75 at O1 and from −0.99 to −0.59 at O2. An NQR line leaves out the hyperfine field of that order, which would split it.", "Where the asymmetry is near 1, Vzz's sign and axis say little.", "The remaining notes are on the crystal's structure and ground state.", "The electrons with a U may settle in several states, and this is the lowest that a search found in this cell."]}, "run_times": {"this_property": ["r²SCAN+U single point with electric field gradients (14 atoms, 252 k-points, spin-polarised): 44 s on 16 vCPUs (AMD EPYC).", "r²SCAN+U single point (14 atoms, 252 k-points, spin-polarised): 98 s on 16 vCPUs (AMD EPYC).", "Together these used 38 vCPU-minutes."]}}